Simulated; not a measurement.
{"formula": "La2RuAg", "space_group": "P2/m", "property": "plasma frequency and Fermi velocity", "method": {"name": "r²SCAN", "program": "The DFT code and BoltzTraP2 26.3.1", "known_error": "In our tests on 28 metals, its plasma frequencies missed the measured ones by 13% in the median and were mostly too high, most of all in the magnets Fe and FeSn, at 1.7 and 2.6 times the measured."}, "notes": ["BoltzTraP2 interpolated the bands from 1501 irreducible k-points. The sums over the Fermi surface are at 300 K, without spin–orbit coupling. The plasma frequency is Drude's, unscreened. All electrons are taken to have one mean free path λ, which isn't calculated. Correlations that make electrons heavier are left out."], "values": {"plasma_frequency_eV": 4.04, "rms_fermi_velocity_1e5_m_per_s": 5.2, "resistivity_times_mean_free_path_1e-16_ohm_m2": 16.3, "lowest_plasma_frequency_eV": 3.64, "highest_plasma_frequency_eV": 4.66, "resistivity_times_mean_free_path_along_best_axis_1e-16_ohm_m2": 12.9, "resistivity_times_mean_free_path_along_worst_axis_1e-16_ohm_m2": 19.2}, "structure": {"cell": {"a": 3.482, "b": 3.792, "c": 7.762, "beta": 98.31}, "sites": [["La", "2m", 0.4102, 0, 0.2214], ["Ru", "1b", 0, 0.5, 0], ["Ag", "1f", 0, 0.5, 0.5]], "relaxed_in": "r²SCAN", "starting_structure": "a calculated one from the Alexandria database"}, "ground_state": {"method": "r²SCAN", "program": "dft", "energy_above_hull_meV_per_atom": 42, "magnetic_order": "none"}, "notes_on_the_results": {"notes": ["The plasma frequency is 4.66 eV along b, 3.75 at 19° from c and 3.64 at 19° from the normal to the bc plane, with a root mean square of 4.04. On their own k-mesh, these sums have 0.59 states per eV and atom at the Fermi level.", "The resistivity times λ is 12.9 × 10⁻¹⁶ Ω m² along b, 18.3 at 13° from the normal to the ab plane and 19.2 at 13° from a, with a harmonic mean of 16.3."]}, "run_times": {"this_property": ["r²SCAN single point with band energies, 3 runs (4 atoms, 432 k-points): from 15 s (bands at 217 k-points) to 22 s (bands at 320 k-points) on 4 vCPUs (AMD EPYC), summing to 55 s.", "r²SCAN single point with band energies, 2 runs (4 atoms, 432 k-points): 8 s (bands at 565 k-points) and 15 s (bands at 1,501 k-points) on 16 vCPUs (AMD EPYC).", "BoltzTraP2, band interpolation and Boltzmann transport, 3 runs (4 atoms, 4 bands): from 4 s (217 irreducible k-points) to 10 s (1,501 irreducible k-points) on 4 vCPUs (Intel Xeon), summing to 19 s.", "Together these used 11 vCPU-minutes."]}}